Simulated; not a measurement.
{"material": "TiN(001) on Al-ended LiAlO₂(101) (γ-LiAlO₂ structure)", "family": "metal films on oxides and halides", "design": {"metal": "TiN(001)", "substrate": "LiAlO2(101):Al"}, "interface": "TiN(001) on Al-ended LiAlO₂(101) (γ-LiAlO₂ structure)", "metal_structure": "rock salt", "model": "A clean film on a clean face, at 0 K. It is strained to a common cell with at least six of its atoms to a layer, and never to a smaller one or a multiple of that, even where the two lattices match, so it usually meets the face at many different sites. The work of adhesion is the work to part them, or twice the metal's surface energy if that is less. The contact angle follows from it by the Young–Dupré equation.", "method": "r²SCAN+rVV10 with PAW at 450 eV, in the DFT code. The learned potential PET-MAD searched for the face's reconstruction and the film's placing, and DFT relaxed the lowest that it found, with the ceramic's lower half held and the film's outer layers rigid. There is no dipole correction. Each material's crystal and surface energy, and an insulator's band edges, were calculated once beforehand, and aren't among this design's timed runs.", "check_against_measurements": {"summary": "The work of adhesion was compared with published wetting, mostly read at second hand (Harding 1970, Ogino 1973, Li 1992, Gladkikh 2015, and others). Nearly all is of liquid drops, whose works were divided by 0.78, the median ratio of the liquids' measured tensions to the calculated surface energies. On 46 pairs, changes were 0.73 J/m² off, against 0.84 for predicting none, but changes of substrate alone were no better than predicting none, and Fe, Co and Ni on silica came out about 1 J/m² too low. So the least change is supported only for a change of metal. A single contact angle, fitted to all pairs, does better, at 0.60. Pairs that reacted in the laboratory were left out, though some are allowed here, such as Ti on MgO. The angle was not scored, and the height and the barrier are unchecked. Three pairs that were found later, on Y₂O₃ and BaTiO₃, were missed by 0.4 to 0.6 J/m², and leave those figures nearly as they are. Only 16 of the listed crystals were compared, so the rest are unchecked, as are films of Sb, Bi and compounds.", "properties": {"work of adhesion": {"bar": "missed, with an error in a change of 0.73 J/m² where at most 0.45 was allowed, and 73% of signs right where 80% were needed", "least_change_taken_as_resolved": "0.8 J/m²"}}, "failed": {"a work of adhesion's change between two substrates": "an error in a change of 0.68 J/m², against a bar of 0.45 and 0.60 for predicting no change"}}, "known_limit": "The work to part is the strained film's, while the metal's surface energy is the unstrained one. The contact angle, the cap on the work of adhesion and any interface energy therefore mix the two, and may be biased where the strain changes the film's area by over 5%, as it does in this cell. The size of that bias wasn't calculated.", "warnings": ["This face's ending names its highest atoms, or an ionic crystal's highest cation, which needn't make up its whole outer plane.", "The film is perfectly ordered, and none of its elements is let gather at a face. Its contact angle is only formal."], "work_of_adhesion_J_per_m2": 1.81, "work_to_part_J_per_m2": 1.81, "work_to_part_before_sides_relax_J_per_m2": 3.39, "work_to_part_by_PET_MAD_J_per_m2": 1.4, "given_back_as_sides_relax_J_per_m2": {"film": 0.46, "ceramic": 1.12}, "contact_angle_degrees": 89, "metal_surface_energy_J_per_m2": 1.78, "ceramic_surface_energy_mean_of_both_faces_J_per_m2": 1.73, "first_layer_above_highest_ceramic_atom_angstrom": 1.86, "first_layer_to_nearest_ceramic_atom": {"N–O": {"least_angstrom": 2.6, "mean_angstrom": 2.82, "film_atoms": 13, "film_atoms_near_the_least": 12, "near_means_within_angstrom": 0.35}, "N–Al": {"least_angstrom": 1.89, "mean_angstrom": 2.56, "film_atoms": 13, "film_atoms_near_the_least": 6, "near_means_within_angstrom": 0.35}, "N–Li": {"least_angstrom": 3.89, "mean_angstrom": 4.33, "film_atoms": 13, "film_atoms_near_the_least": 6, "near_means_within_angstrom": 0.35}, "Ti–O": {"least_angstrom": 2.0, "mean_angstrom": 2.34, "film_atoms": 13, "film_atoms_near_the_least": 9, "near_means_within_angstrom": 0.35}, "Ti–Al": {"least_angstrom": 2.61, "mean_angstrom": 2.89, "film_atoms": 13, "film_atoms_near_the_least": 10, "near_means_within_angstrom": 0.35}, "Ti–Li": {"least_angstrom": 3.81, "mean_angstrom": 4.52, "film_atoms": 13, "film_atoms_near_the_least": 3, "near_means_within_angstrom": 0.35}}, "in_the_top_angstrom_of_a_cell_of_the_bare_face": "3 O and 1 Al", "area_angstrom2": 124.7, "film_principal_strains": [0.0636, 0.0101], "angle_as_laid_between_film_shortest_in_plane_bond_and_face_shortest_repeat_degrees": 8.1, "k_mesh": [3, 2, 1], "electron_barrier_with_HSE06_edges_eV": 1.92, "ceramic_HSE06_gap_on_its_mesh_eV": 6.59, "barrier_range_over_the_middle_atoms_eV": 0.73, "barrier_definition": "The bulk's HSE06 conduction edge, lined up on the electrostatic potential at the slab's middle atoms, less the slab's r²SCAN+rVV10 Fermi level. The range is the span of those atoms' line-ups. That span is between single sites of a thin, relaxed slab, and isn't the mean's error. In 173 test designs the innermost atoms alone moved the mean by at most about 0.25 eV.", "bulk_HSE06_and_r2SCAN_edges_seconds_on_16_CPUs": 29, "crystals": ["LiAlO₂ is indexed in P41212, with a = 5.143 Å, c = 6.233 Å, as DFT relaxed it. It started from the Crystallography Open Database's entry 4002659, which PET-MAD relaxed first."], "structure_relaxed_by_PET_MAD": {"cell_angstrom": [[8.081, -5.143, 0.0], [8.081, 10.285, 0.0], [0.0, 0.0, 30.585]], "elements": ["O", "O", "O", "Al", "Al", "Al", "O", "O", "O", "O", "O", "O", "Al", "Al", "Al", "Al", "Al", "Al", "O", "O", "O", "O", "O", "O", "Al", "Al", "Al", "O", "O", "O", "Li", "Li", "Li", "O", "O", "O", "Li", "Li", "Li", "Li", "Li", "Li", "O", "O", "O", "Li", "Li", "Li", "O", "O", "O", "Al", "Al", "Al", "O", "O", "O", "O", "O", "O", "Al", "Al", "Al", "Al", "Al", "Al", "O", "O", "O", "O", "O", "O", "Al", "Al", "Al", "O", "O", "O", "Li", "Li", "Li", "O", "O", "O", "Li", "Li", "Li", "Li", "Li", "Li", "O", "O", "O", "Li", "Li", "Li", "O", "O", "O", "Al", "Al", "Al", "O", "O", "O", "O", "O", "O", "Al", "Al", "Al", "Al", "Al", "Al", "O", "O", "O", "O", "O", "O", "Al", "Al", "Al", "O", "O", "O", "Li", "Li", "Li", "O", "O", "O", "Li", "Li", "Li", "Li", "Li", "Li", "O", "O", "O", "Li", "Li", "Li", "Ti", "Ti", "Ti", "Ti", "Ti", "Ti", "Ti", "Ti", "Ti", "Ti", "Ti", "Ti", "Ti", "N", "N", "N", "N", "N", "N", "N", "N", "N", "N", "N", "N", "N", "Ti", "Ti", "Ti", "Ti", "Ti", "Ti", "Ti", "Ti", "Ti", "Ti", "Ti", "Ti", "Ti", "N", "N", "N", "N", "N", "N", "N", "N", "N", "N", "N", "N", "N", "Ti", "Ti", "Ti", "Ti", "Ti", "Ti", "Ti", "Ti", "Ti", "Ti", "Ti", "Ti", "Ti", "N", "N", "N", "N", "N", "N", "N", "N", "N", "N", "N", "N", "N", "Ti", "Ti", "Ti", "Ti", "Ti", "Ti", "Ti", "Ti", "Ti", "Ti", "Ti", "Ti", "Ti", "N", "N", "N", "N", "N", "N", "N", "N", "N", "N", "N", "N", "N"], "positions_angstrom": [[3.096, 3.124, 16.92], [10.534, 4.519, 16.912], [2.801, -1.28, 16.932], [9.569, -1.358, 16.835], [8.773, 4.548, 16.862], [1.119, -0.868, 16.832], [0.989, 0.883, 16.781], [9.617, 0.41, 16.779], [8.48, 6.286, 16.726], [5.606, 4.821, 16.718], [13.828, 4.371, 16.617], [5.812, -0.918, 16.358], [6.402, 0.725, 16.49], [5.774, 6.604, 16.625], [14.19, 6.121, 16.613], [4.525, 3.55, 16.056], [12.078, 3.902, 16.272], [4.269, -1.712, 16.082], [5.37, 2.028, 15.885], [12.206, 2.163, 16.63], [12.599, 6.853, 16.456], [8.764, -1.841, 15.401], [8.483, 3.159, 15.856], [8.591, 8.803, 15.347], [8.669, -3.568, 15.232], [9.014, 1.485, 15.506], [8.333, 7.082, 15.194], [7.468, 0.802, 15.08], [6.582, 6.935, 15.11], [6.984, -3.996, 15.099], [6.851, 3.088, 15.01], [6.804, 9.275, 14.947], [7.149, -1.093, 14.857], [3.85, 4.083, 14.51], [11.822, 4.142, 14.532], [3.774, -1.27, 14.436], [3.64, 0.965, 14.501], [11.717, 0.993, 14.502], [11.459, 6.165, 14.559], [10.096, -1.67, 13.928], [10.064, 3.517, 13.913], [9.991, 8.735, 13.948], [1.77, 1.32, 13.966], [9.945, 1.53, 14.003], [9.577, 6.608, 14.03], [6.448, 1.332, 13.379], [6.221, 6.885, 13.317], [6.315, -3.528, 13.38], [6.365, 3.589, 13.268], [14.395, 3.775, 13.17], [6.357, -1.482, 13.202], [4.76, 4.234, 13.01], [12.746, 4.301, 13.032], [4.708, -0.951, 12.982], [4.674, 0.814, 12.811], [12.767, 0.841, 12.789], [12.692, 6.056, 12.854], [9.083, -0.86, 12.473], [9.052, 4.278, 12.448], [9.071, 9.389, 12.39], [1.18, 0.85, 12.374], [9.305, 0.898, 12.448], [9.213, 6.04, 12.389], [7.57, 3.447, 11.99], [7.555, 8.629, 11.97], [7.598, -1.67, 11.972], [7.806, 1.692, 11.992], [7.716, 6.865, 11.978], [7.784, -3.432, 11.987], [3.992, 3.415, 11.664], [12.039, 3.422, 11.683], [3.992, -1.719, 11.59], [4.003, 1.671, 11.402], [12.084, 1.671, 11.402], [12.084, 6.813, 11.402], [2.381, 1.067, 11.124], [10.462, 1.067, 11.124], [10.462, 6.21, 11.124], [10.429, -0.959, 10.96], [10.429, 4.184, 10.96], [2.348, -0.959, 10.96], [6.989, 4.062, 10.438], [15.07, 4.062, 10.438], [6.989, -1.081, 10.438], [6.842, 0.983, 10.406], [6.842, 6.126, 10.406], [6.842, -4.16, 10.406], [5.18, 3.541, 9.969], [13.261, 3.541, 9.969], [5.18, -1.602, 9.969], [5.033, 1.492, 9.987], [13.114, 1.492, 9.987], [13.114, 6.635, 9.987], [1.597, 1.633, 9.478], [9.677, 1.633, 9.478], [9.677, 6.775, 9.478], [9.645, -1.52, 9.306], [9.645, 3.623, 9.306], [9.645, 8.765, 9.306], [8.032, 4.252, 9.026], [8.032, 9.395, 9.026], [8.032, -0.891, 9.026], [8.052, 0.87, 8.824], [8.052, 6.012, 8.824], [8.052, -4.273, 8.824], [4.24, 4.291, 8.418], [12.321, 4.291, 8.418], [4.24, -0.852, 8.418], [4.511, 0.915, 8.41], [12.592, 0.915, 8.41], [12.592, 6.058, 8.41], [2.741, 3.452, 7.976], [10.822, 3.452, 7.976], [2.741, -1.69, 7.976], [3.009, 1.705, 7.983], [11.09, 1.705, 7.983], [11.09, 6.848, 7.983], [7.33, 3.477, 7.586], [7.33, 8.62, 7.586], [7.33, -1.665, 7.586], [7.399, 1.695, 7.369], [7.399, 6.838, 7.369], [7.399, -3.447, 7.369], [5.776, 1.044, 7.212], [5.776, 6.187, 7.212], [13.856, 6.187, 7.212], [5.678, 4.245, 7.146], [13.758, 4.245, 7.146], [5.678, -0.898, 7.146], [10.137, -1.148, 6.477], [10.137, 3.995, 6.477], [2.056, -1.148, 6.477], [2.047, 0.66, 6.793], [10.128, 0.66, 6.793], [10.128, 5.803, 6.793], [9.584, -2.562, 5.5], [9.584, 2.581, 5.5], [9.584, 7.724, 5.5], [8.494, -3.87, 6.081], [8.494, 1.273, 6.081], [8.494, 6.416, 6.081], [8.352, 9.696, 6.254], [8.352, -0.589, 6.254], [8.352, 4.554, 6.254], [18.926, 3.8, 18.927], [16.473, 1.703, 18.769], [13.755, -0.284, 18.839], [11.397, -2.147, 18.898], [17.043, 6.309, 18.79], [14.354, 4.099, 18.744], [11.983, 2.153, 18.839], [9.661, 0.445, 18.836], [14.896, 8.637, 18.799], [12.509, 6.612, 18.885], [18.431, -0.591, 18.944], [15.654, -2.548, 18.953], [21.173, 5.822, 19.028], [18.557, 1.61, 18.872], [16.127, -0.511, 18.687], [13.488, -2.345, 18.846], [19.129, 6.018, 18.886], [16.67, 3.935, 18.598], [14.2, 1.926, 18.545], [11.677, 0.058, 18.867], [17.207, 8.438, 18.638], [14.706, 6.43, 18.485], [12.35, 4.359, 18.86], [9.864, 2.43, 18.852], [7.104, 0.548, 18.438], [20.948, 3.628, 18.885], [21.017, 3.57, 20.94], [18.486, 1.623, 20.926], [16.043, -0.357, 20.869], [13.532, -2.296, 20.933], [19.034, 6.011, 20.941], [16.601, 3.972, 20.825], [14.216, 1.997, 20.828], [11.676, 0.057, 20.93], [17.198, 8.39, 20.848], [14.801, 6.382, 20.823], [12.375, 4.366, 20.924], [9.835, 2.405, 20.926], [7.316, 0.423, 20.888], [18.806, 3.807, 20.926], [16.349, 1.8, 20.829], [13.864, -0.16, 20.875], [11.332, -2.115, 20.917], [16.924, 6.19, 20.834], [14.495, 4.184, 20.813], [12.025, 2.205, 20.88], [9.492, 0.259, 20.868], [15.07, 8.561, 20.821], [12.617, 6.561, 20.884], [18.24, -0.562, 20.934], [15.711, -2.539, 20.892], [21.281, 5.79, 20.937], [18.823, 3.802, 22.973], [16.336, 1.824, 22.973], [13.85, -0.154, 22.973], [11.364, -2.132, 22.973], [16.958, 6.176, 22.973], [14.472, 4.198, 22.973], [11.985, 2.22, 22.973], [9.499, 0.242, 22.973], [15.093, 8.549, 22.973], [12.607, 6.571, 22.973], [18.201, -0.549, 22.973], [15.715, -2.527, 22.973], [21.309, 5.78, 22.973], [18.512, 1.626, 22.973], [16.025, -0.352, 22.973], [13.539, -2.33, 22.973], [19.133, 5.978, 22.973], [16.647, 4.0, 22.973], [14.161, 2.022, 22.973], [11.674, 0.044, 22.973], [17.269, 8.351, 22.973], [14.782, 6.374, 22.973], [12.296, 4.396, 22.973], [9.81, 2.418, 22.973], [7.323, 0.44, 22.973], [20.998, 3.604, 22.973], [20.998, 3.604, 25.086], [18.512, 1.626, 25.086], [16.025, -0.352, 25.086], [13.539, -2.33, 25.086], [19.133, 5.978, 25.086], [16.647, 4.0, 25.086], [14.161, 2.022, 25.086], [11.674, 0.044, 25.086], [17.269, 8.351, 25.086], [14.782, 6.373, 25.086], [12.296, 4.396, 25.086], [9.81, 2.418, 25.086], [7.323, 0.44, 25.086], [18.823, 3.802, 25.086], [16.336, 1.824, 25.086], [13.85, -0.154, 25.086], [11.364, -2.132, 25.086], [16.958, 6.176, 25.086], [14.472, 4.198, 25.086], [11.985, 2.22, 25.086], [9.499, 0.242, 25.086], [15.093, 8.549, 25.086], [12.607, 6.571, 25.086], [18.201, -0.549, 25.086], [15.715, -2.527, 25.086], [21.309, 5.78, 25.086]]}, "structure_relaxed_by_DFT": {"cell_angstrom": [[8.081, -5.143, 0.0], [8.081, 10.285, 0.0], [0.0, 0.0, 30.585]], "elements": ["O", "O", "O", "Al", "Al", "Al", "O", "O", "O", "O", "O", "O", "Al", "Al", "Al", "Al", "Al", "Al", "O", "O", "O", "O", "O", "O", "Al", "Al", "Al", "O", "O", "O", "Li", "Li", "Li", "O", "O", "O", "Li", "Li", "Li", "Li", "Li", "Li", "O", "O", "O", "Li", "Li", "Li", "O", "O", "O", "Al", "Al", "Al", "O", "O", "O", "O", "O", "O", "Al", "Al", "Al", "Al", "Al", "Al", "O", "O", "O", "O", "O", "O", "Al", "Al", "Al", "O", "O", "O", "Li", "Li", "Li", "O", "O", "O", "Li", "Li", "Li", "Li", "Li", "Li", "O", "O", "O", "Li", "Li", "Li", "O", "O", "O", "Al", "Al", "Al", "O", "O", "O", "O", "O", "O", "Al", "Al", "Al", "Al", "Al", "Al", "O", "O", "O", "O", "O", "O", "Al", "Al", "Al", "O", "O", "O", "Li", "Li", "Li", "O", "O", "O", "Li", "Li", "Li", "Li", "Li", "Li", "O", "O", "O", "Li", "Li", "Li", "Ti", "Ti", "Ti", "Ti", "Ti", "Ti", "Ti", "Ti", "Ti", "Ti", "Ti", "Ti", "Ti", "N", "N", "N", "N", "N", "N", "N", "N", "N", "N", "N", "N", "N", "Ti", "Ti", "Ti", "Ti", "Ti", "Ti", "Ti", "Ti", "Ti", "Ti", "Ti", "Ti", "Ti", "N", "N", "N", "N", "N", "N", "N", "N", "N", "N", "N", "N", "N", "Ti", "Ti", "Ti", "Ti", "Ti", "Ti", "Ti", "Ti", "Ti", "Ti", "Ti", "Ti", "Ti", "N", "N", "N", "N", "N", "N", "N", "N", "N", "N", "N", "N", "N", "Ti", "Ti", "Ti", "Ti", "Ti", "Ti", "Ti", "Ti", "Ti", "Ti", "Ti", "Ti", "Ti", "N", "N", "N", "N", "N", "N", "N", "N", "N", "N", "N", "N", "N"], "positions_angstrom": [[3.086, 3.132, 16.889], [10.532, 4.506, 16.864], [2.8, -1.271, 16.897], [9.557, -1.366, 16.823], [8.772, 4.545, 16.845], [1.112, -0.878, 16.82], [1.001, 0.868, 16.756], [9.619, 0.398, 16.743], [8.488, 6.272, 16.69], [5.581, 4.826, 16.679], [13.804, 4.374, 16.584], [5.804, -0.926, 16.332], [6.406, 0.712, 16.463], [5.769, 6.607, 16.611], [14.186, 6.117, 16.603], [4.516, 3.548, 16.034], [12.069, 3.889, 16.238], [4.261, -1.72, 16.063], [5.35, 2.012, 15.885], [12.199, 2.154, 16.584], [12.592, 6.853, 16.454], [8.739, -1.854, 15.398], [8.453, 3.138, 15.87], [8.586, 8.802, 15.331], [8.663, -3.581, 15.223], [9.004, 1.476, 15.493], [8.332, 7.083, 15.18], [7.458, 0.802, 15.039], [6.58, 6.954, 15.096], [6.978, -4.009, 15.08], [6.834, 3.042, 15.005], [6.783, 9.246, 14.945], [7.13, -1.105, 14.852], [3.832, 4.071, 14.485], [11.812, 4.139, 14.499], [3.77, -1.31, 14.411], [3.65, 0.995, 14.516], [11.715, 1.001, 14.543], [11.457, 6.17, 14.582], [10.084, -1.677, 13.941], [10.053, 3.522, 13.922], [9.992, 8.73, 13.95], [1.774, 1.329, 13.956], [9.945, 1.543, 13.994], [9.578, 6.611, 14.014], [6.445, 1.32, 13.367], [6.215, 6.886, 13.316], [6.307, -3.524, 13.387], [6.359, 3.576, 13.262], [14.389, 3.764, 13.154], [6.35, -1.488, 13.19], [4.758, 4.237, 13.002], [12.745, 4.304, 13.014], [4.701, -0.955, 12.971], [4.674, 0.813, 12.805], [12.774, 0.845, 12.782], [12.706, 6.058, 12.84], [9.088, -0.863, 12.46], [9.055, 4.273, 12.432], [9.077, 9.385, 12.373], [1.179, 0.848, 12.376], [9.304, 0.897, 12.453], [9.211, 6.035, 12.386], [7.569, 3.442, 11.995], [7.558, 8.626, 11.973], [7.6, -1.673, 11.978], [7.806, 1.685, 11.974], [7.717, 6.86, 11.958], [7.786, -3.435, 11.972], [4.004, 3.421, 11.635], [12.047, 3.428, 11.65], [3.995, -1.713, 11.562], [4.003, 1.671, 11.402], [12.084, 1.671, 11.402], [12.084, 6.813, 11.402], [2.381, 1.067, 11.124], [10.462, 1.067, 11.124], [10.462, 6.21, 11.124], [10.429, -0.959, 10.96], [10.429, 4.184, 10.96], [2.348, -0.959, 10.96], [6.989, 4.062, 10.438], [15.07, 4.062, 10.438], [6.989, -1.081, 10.438], [6.842, 0.983, 10.406], [6.842, 6.126, 10.406], [6.842, -4.16, 10.406], [5.18, 3.541, 9.969], [13.261, 3.541, 9.969], [5.18, -1.602, 9.969], [5.033, 1.492, 9.987], [13.114, 1.492, 9.987], [13.114, 6.635, 9.987], [1.597, 1.633, 9.478], [9.677, 1.633, 9.478], [9.677, 6.775, 9.478], [9.645, -1.52, 9.306], [9.645, 3.623, 9.306], [9.645, 8.765, 9.306], [8.032, 4.252, 9.026], [8.032, 9.395, 9.026], [8.032, -0.891, 9.026], [8.052, 0.87, 8.824], [8.052, 6.012, 8.824], [8.052, -4.273, 8.824], [4.24, 4.291, 8.418], [12.321, 4.291, 8.418], [4.24, -0.852, 8.418], [4.511, 0.915, 8.41], [12.592, 0.915, 8.41], [12.592, 6.058, 8.41], [2.741, 3.452, 7.976], [10.822, 3.452, 7.976], [2.741, -1.69, 7.976], [3.009, 1.705, 7.983], [11.09, 1.705, 7.983], [11.09, 6.848, 7.983], [7.33, 3.477, 7.586], [7.33, 8.62, 7.586], [7.33, -1.665, 7.586], [7.399, 1.695, 7.369], [7.399, 6.838, 7.369], [7.399, -3.447, 7.369], [5.776, 1.044, 7.212], [5.776, 6.187, 7.212], [13.856, 6.187, 7.212], [5.678, 4.245, 7.146], [13.758, 4.245, 7.146], [5.678, -0.898, 7.146], [10.137, -1.148, 6.477], [10.137, 3.995, 6.477], [2.056, -1.148, 6.477], [2.047, 0.66, 6.793], [10.128, 0.66, 6.793], [10.128, 5.803, 6.793], [9.584, -2.562, 5.5], [9.584, 2.581, 5.5], [9.584, 7.724, 5.5], [8.494, -3.87, 6.081], [8.494, 1.273, 6.081], [8.494, 6.416, 6.081], [8.352, 9.696, 6.254], [8.352, -0.589, 6.254], [8.352, 4.554, 6.254], [18.941, 3.805, 18.896], [16.53, 1.689, 18.742], [13.705, -0.252, 18.808], [11.43, -2.156, 18.862], [17.076, 6.335, 18.762], [14.332, 4.076, 18.715], [11.983, 2.154, 18.803], [9.688, 0.452, 18.808], [14.869, 8.65, 18.754], [12.498, 6.626, 18.839], [18.452, -0.649, 18.911], [15.606, -2.544, 18.898], [21.158, 5.83, 18.978], [18.548, 1.594, 18.844], [16.14, -0.519, 18.655], [13.492, -2.332, 18.812], [19.119, 6.018, 18.86], [16.67, 3.916, 18.575], [14.196, 1.922, 18.507], [11.668, 0.056, 18.845], [17.184, 8.439, 18.609], [14.699, 6.44, 18.455], [12.352, 4.354, 18.832], [9.867, 2.424, 18.826], [7.073, 0.565, 18.362], [20.944, 3.635, 18.852], [21.015, 3.553, 20.906], [18.479, 1.619, 20.895], [16.042, -0.354, 20.829], [13.534, -2.281, 20.9], [19.014, 6.013, 20.914], [16.588, 3.954, 20.782], [14.214, 1.981, 20.787], [11.668, 0.054, 20.905], [17.201, 8.408, 20.815], [14.824, 6.374, 20.768], [12.387, 4.376, 20.893], [9.823, 2.406, 20.896], [7.332, 0.426, 20.867], [18.803, 3.804, 20.878], [16.348, 1.8, 20.788], [13.855, -0.163, 20.834], [11.334, -2.116, 20.867], [16.927, 6.186, 20.791], [14.489, 4.179, 20.772], [12.022, 2.208, 20.831], [9.499, 0.267, 20.826], [15.065, 8.561, 20.769], [12.624, 6.558, 20.829], [18.24, -0.562, 20.885], [15.703, -2.538, 20.831], [21.281, 5.785, 20.875], [18.82, 3.8, 22.923], [16.333, 1.822, 22.923], [13.847, -0.155, 22.923], [11.36, -2.133, 22.923], [16.955, 6.174, 22.923], [14.468, 4.196, 22.923], [11.982, 2.218, 22.923], [9.496, 0.24, 22.923], [15.09, 8.548, 22.923], [12.604, 6.57, 22.923], [18.198, -0.551, 22.923], [15.712, -2.529, 22.923], [21.306, 5.778, 22.923], [18.509, 1.625, 22.923], [16.022, -0.353, 22.923], [13.536, -2.331, 22.923], [19.13, 5.976, 22.923], [16.644, 3.998, 22.923], [14.158, 2.02, 22.923], [11.671, 0.042, 22.923], [17.266, 8.35, 22.923], [14.779, 6.372, 22.923], [12.293, 4.394, 22.923], [9.806, 2.416, 22.923], [7.32, 0.438, 22.923], [20.995, 3.603, 22.923], [20.995, 3.603, 25.035], [18.509, 1.625, 25.035], [16.022, -0.353, 25.035], [13.536, -2.331, 25.035], [19.13, 5.976, 25.035], [16.644, 3.998, 25.035], [14.158, 2.02, 25.035], [11.671, 0.042, 25.035], [17.266, 8.35, 25.035], [14.779, 6.372, 25.035], [12.293, 4.394, 25.035], [9.806, 2.416, 25.035], [7.32, 0.438, 25.035], [18.82, 3.8, 25.035], [16.333, 1.822, 25.035], [13.847, -0.155, 25.035], [11.36, -2.133, 25.035], [16.955, 6.174, 25.035], [14.468, 4.196, 25.035], [11.982, 2.218, 25.035], [9.496, 0.24, 25.035], [15.09, 8.548, 25.035], [12.604, 6.57, 25.035], [18.198, -0.551, 25.035], [15.712, -2.529, 25.035], [21.306, 5.778, 25.035]]}, "run_times": ["search of a film's placings with PET-MAD (248 atoms): 446 s on 16 vCPUs (AMD EPYC).", "r²SCAN+rVV10 relaxation of a slab, 6 runs (104 to 248 atoms): 70 to 1,345 s each on 16 vCPUs (AMD EPYC, Intel Xeon).", "r²SCAN+rVV10 levels of a slab (248 atoms): 129 s on 16 vCPUs (AMD EPYC)."]}